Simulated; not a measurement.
{"formula": "Hf5Ru6Sb", "space_group": "Immm", "property": "Mössbauer parameters", "of": {"nucleus": "121Sb"}, "method": {"name": "r²SCAN", "program": "dft", "known_error": "In our tests its isomer shifts missed 16 measured ones by 0.5 mm/s on average, and its quadrupole couplings missed 83 measured ones of various elements, three of them Sb's, by 10% in the median."}, "notes": ["The parameters are for atoms at rest. Velocities are for the γ ray of 37.13 keV. The coupling is eQVzz, for the ground level's tabulated quadrupole moment Q of −543 mb (Stone, IAEA, INDC(NDS)-0833, 2021).", "The isomer shift is against InSb, from the density at the nucleus by a straight line that is fitted to the measured shifts of 16 sites. In our tests that line put InSb itself at +0.47 mm/s, and not at zero. How well it ranks similar crystals hasn't been tested.", "Spin–orbit coupling is left out, which can move the gradients at and beside Hf and Sb. In our tests it moved some heavy elements' by next to nothing, and Bi's in Bi₂Se₃ by over half."], "values": {"sites": {"Sb": {"isomer_shift_mm_per_s": 3.38, "quadrupole_coupling_mm_per_s": -0.96, "Vzz_1e21_V_per_m2": 2.19, "asymmetry": 0.16, "Vzz_axis": "along b"}}}, "structure": {"cell": {"a": 4.551, "b": 6.442, "c": 13.696}, "sites": [["Hf", "2a", 0, 0, 0], ["Hf", "4i", 0, 0, 0.3351], ["Hf", "4j", 0.5, 0, 0.1677], ["Ru", "4h", 0, 0.2518, 0.5], ["Ru", "8l", 0, 0.2495, 0.1666], ["Sb", "2d", 0.5, 0, 0.5]], "relaxed_in": "r²SCAN", "starting_structure": "a guess, made by putting other elements into another crystal's structure, and relaxing or resizing it with learned potentials"}, "ground_state": {"method": "r²SCAN", "program": "dft", "energy_above_hull_meV_per_atom": 25, "magnetic_order": "none"}, "notes_on_the_results": {"notes": ["By Löwdin's projections, Sb's valence shell holds 1.40 s and 3.35 p electrons, of which the p orbital along the axis of Vzz holds 1.10 electrons, and the two across it 1.13 each on average. These counts move charge from anions to cations, so they compare only between sites with like neighbours, and to about 0.03 electron. In our tests an imbalance of under 0.2 electron followed the gradient poorly. In a few test crystals an s electron was worth about −19 mm/s of shift, and a p electron +1."]}, "run_times": {"this_property": ["r²SCAN single point with electric field gradients, 2 runs (12 atoms): 14 s (960 k-points) and 16 s (480 k-points) on 16 vCPUs (AMD EPYC).", "r²SCAN single point (12 atoms, 480 k-points): 17 s on 16 vCPUs (AMD EPYC).", "Together these used 13 vCPU-minutes."]}}